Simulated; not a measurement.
{"step": "H2* → 2 H*", "covered_by": "NH*, 8 in the cell, or 7.9 a nm²", "face": "Rh(111)", "about": "Part of a network of reactions for the thermal atomic layer deposition of Rh on itself. The slab was cut from the crystal at rev-vdW-DF2's lattice (a = 3.811 Å), and is 6.6 Å thick, with its lowest 50% of atoms held. In rev-vdW-DF2's tests of this slab with Cl, CO and an adatom, a finer k-mesh than the energies' moved an energy of adsorption by up to 0.01 eV (0.6%), a wider cell (where the site was the same) by 0.04 eV (2.1%), and more held layers by 0.06 eV (3.0%), where the percentages are of those energies' mean size. The clean slab has no moment in rev-vdW-DF2, but r²SCAN+rVV10 has a magnetic state that is 3 meV an atom lower, which isn't used.", "method": "Plane-wave PAW DFT in our DFT code. rev-vdW-DF2 made the structures and vibrations, from starts that learned potentials proposed, and r²SCAN+rVV10, optB88-vdW and RPBE are single points on those structures. optB88-vdW is close kin to rev-vdW-DF2, so their agreement shows little. RPBE has no dispersion, so it binds large fragments too weakly, to the slab and to each other. A star marks what is adsorbed. Energies are electronic, with no zero-point energy unless they say so. PET-MAD ran with D3 dispersion. The slab is Rh64, with its lowest 32 atoms held, in a cell of 1.01 nm² by 22.5 Å, with a dipole correction. Its k-mesh is 2×2 shifted for structures and 3×3 shifted for energies, which are extrapolated from a Gaussian smearing of 0.2 eV. Each energy had a search for lower electronic states. rev-vdW-DF2's also tested for a magnet, and the other methods have spin only where it found one. In a bond or a structure the slab's atoms are marked (s) and the layer's (l), and z is from the slab's highest atom under the layer alone. Atoms count as bonded within 1.22 times the sum of their covalent radii plus 0.1 Å, and hollows of different stacking aren't told apart. Wavenumbers are with the slab held still, so by the reduced mass the stretch of a bond to one of its atoms is too low, by up to about half where that atom is much the lighter. The layer is held still too, so the stretch of a heavy atom's bond to one of its light atoms can be several times too low. The layer's copies are spectators, and whatever the equation names is added to them. Every structure has that same count, which stay whole on the slab but are arranged anew, and its energy is taken against the layer alone, as its own search arranged it, which needn't be the lowest way. What is added can squeeze the spectators into the rest of a small cell, which can cost more than on a wide face at this coverage. Only a metal atom that is added, bare or in a complex, may bond to spectators, and not if one of its ligands is their like. Any other bond to one counts as another species, and so as another step. Whether such a layer would form, or last at a process's temperature, isn't tested here. Each reactant and product is at its lowest found, in a cell of its own with the whole layer. But H2* was sought by landing the free molecule, so a lower form may lie behind a barrier. A path may pass through such a form, and the values still count from the given one.", "the_layer_alone_in_rev-vdW-DF2": {"copies_by_their_bonds": {"N to 3 Rh": 8}}, "search": "The learned potential PET-MAD began 18 scans and 40 guesses with the bonds half made, tried tops in 64 further arrangements of the spectators, and refined the lowest. DFT tried 4 of its lowest paths, and a lower one may exist. Moves between sites, of the spectators too, are taken to be faster than the step.", "known_errors": ["Against 15 barriers of small molecules on Ru, Rh, Ir and NiAl, derived from measurements (three are those of functionals that match molecular beams, one of them RPBE), the mean absolute error was 0.41 eV (46% of the mean size) in rev-vdW-DF2, 0.50 (55%) in r²SCAN+rVV10, 0.35 (39%) in optB88-vdW and 0.16 (18%) in RPBE. On average rev-vdW-DF2 put the 7 from the gas 0.56 eV (77%) too low, the 5 splittings on the surface 0.29 eV (31%) too low and the 3 recombinations 0.28 eV (22%) too high. In rev-vdW-DF2, 29 differences between them of over 0.2 eV (0.87 on average) were 58% off, and 86% had the right sign. So rev-vdW-DF2 missed our pass mark (0.2 eV and 25%, with differences under 50% off and 85% right in sign). RPBE met it. Trends between faces are barely tested. No measured case had a halogen, a precursor or a large ligand, or was on Mo or a silicide.", "That check is of clean faces. Among spectators only two values were checked, water's binding among O on Ru and CO's barrier to burning among O on Rh (with 0.44 of a layer, against the measured 0.5), and the mean absolute error was 0.18 eV (20% of the mean size) in rev-vdW-DF2, 0.33 (37%) in r²SCAN+rVV10, 0.18 (21%) in optB88-vdW and 0.27 (30%) in RPBE. These are too few for a pass.", "A lower arrangement may exist. A fragment that is no step's reactant has seldom had such a start.", "Of 161 random states and tops on covered faces, a search twice as long from another seed found one lower by over 0.1 eV for 29 (18%), by 1.12 eV at most, and only a higher one for 25. It found one for 1 of the 2 that had none.", "In 14 random cases with no spin in the narrower cells, VASP's r²SCAN+rVV10 gave the saddles' heights over their two ends within 0.008 eV of this program's on average (1.0% of their mean size), and 0.04 eV at worst."], "outcome": "The top is a saddle that was converged on DFT's forces, with a negative curvature along its mode. DFT relaxations from its two sides gave the structures before and after it. Those could stop at 0.05 eV/Å, so either may be a shelf and no true minimum.", "top_above_the_reactants_eV": {"covered": {"rev-vdW-DF2": 0.34, "r²SCAN+rVV10": 0.16, "optB88-vdW": 0.48, "RPBE": 0.67, "range": "0.51 eV, 124% of their mean size (0.32 eV without RPBE)"}, "clean": {"rev-vdW-DF2": 0.02, "r²SCAN+rVV10": 0.01, "optB88-vdW": 0.04, "RPBE": 0.03}}, "top_above_the_free_molecule_eV": {"covered": {"rev-vdW-DF2": 0.24, "r²SCAN+rVV10": 0.04, "optB88-vdW": 0.36, "RPBE": 0.69, "range": "0.65 eV, 195% of their mean size (0.32 eV without RPBE)", "signs": "agree"}, "clean": {"rev-vdW-DF2": -0.45, "r²SCAN+rVV10": -0.64, "optB88-vdW": -0.35, "RPBE": -0.19}}, "top_above_the_products_eV": {"covered": {"rev-vdW-DF2": 0.38, "r²SCAN+rVV10": 0.47, "optB88-vdW": 0.34, "RPBE": 0.32, "range": "0.15 eV, 40% of their mean size (0.13 eV without RPBE)"}, "clean": {"rev-vdW-DF2": 0.59, "r²SCAN+rVV10": 0.63, "optB88-vdW": 0.57, "RPBE": 0.55}}, "reaction_energy_eV": {"covered": {"rev-vdW-DF2": -0.04, "r²SCAN+rVV10": -0.31, "optB88-vdW": 0.14, "RPBE": 0.34, "range": "0.65 eV, 313% of their mean size (0.45 eV without RPBE)", "signs": "differ"}, "clean": {"rev-vdW-DF2": -0.57, "r²SCAN+rVV10": -0.62, "optB88-vdW": -0.53, "RPBE": -0.53}}, "rise_of_the_top_from_the_clean_face_eV": {"rev-vdW-DF2": 0.68, "r²SCAN+rVV10": 0.68, "optB88-vdW": 0.71, "RPBE": 0.88, "range": "0.20 eV, 27% of their mean size (0.03 eV without RPBE)", "signs": "agree"}, "entrance": {"about": "A rough estimate of what it costs to get through the layer. PET-MAD pressed the molecule through the layer onto the slab and lifted it off in several ways, and DFT relaxed only the highest point of the lowest one or two, with the height of its centre held and springs that keep its bonds from stretching far, which can raise it. A point whose layer then moved by over 0.8 Å is passed over, so the easiest way in may be lower. It lay 2.0 Å from the slab. That is no saddle, it includes any rearranging of the layer, and the factor has no entropy.", "above_the_free_molecule_eV": {"rev-vdW-DF2": 0.27, "r²SCAN+rVV10": 0.15, "optB88-vdW": 0.3, "RPBE": 0.63, "range": "0.48 eV, 142% of their mean size (0.15 eV without RPBE)", "signs": "agree"}, "°C": [200, 300, 400], "log10_Boltzmann_factor": {"rev-vdW-DF2": [-2.8, -2.3, -2.0], "r²SCAN+rVV10": [-1.6, -1.3, -1.1], "optB88-vdW": [-3.2, -2.6, -2.2], "RPBE": [-6.7, -5.5, -4.7], "range": [5.1, 4.2, 3.6], "range_without_RPBE": [1.6, 1.3, 1.1]}}, "rates": {"about": "By transition-state theory, at kT/h over the highest in free energy of the top and the two sides, with no tunnelling, diffusion or count of equivalent paths. Where two fragments meet, a constant is per site, and is to be multiplied by both coverages. The adsorbate's atoms vibrate harmonically on a rigid slab, with imaginary modes and those under 50 cm⁻¹ raised to that, which understates the entropy of what is loosely bound. They leave out the layer's own vibrations and the entropy of its arrangements.", "°C": [200, 300, 400], "forward": {"rev-vdW-DF2_zero_point_change_to_the_top_eV": -0.01, "rev-vdW-DF2_prefactor_over_the_top_at_300_°C_per_s": "3.4e+11", "log10_rate_constant_per_s": {"rev-vdW-DF2": [8.1, 8.6, 9.0], "r²SCAN+rVV10": [10.0, 10.2, 10.3], "optB88-vdW": [6.6, 7.4, 7.9], "RPBE": [4.6, 5.8, 6.6], "range": [5.4, 4.4, 3.7], "range_without_RPBE": [3.4, 2.8, 2.4]}}, "backward": {"rev-vdW-DF2_zero_point_change_to_the_top_eV": -0.02, "rev-vdW-DF2_prefactor_over_the_top_at_300_°C_per_s": "2.1e+13", "log10_rate_constant_per_s": {"rev-vdW-DF2": [9.4, 10.2, 10.7], "r²SCAN+rVV10": [8.4, 9.4, 10.0], "optB88-vdW": [9.9, 10.6, 11.0], "RPBE": [10.0, 10.7, 11.1], "range": [1.6, 1.3, 1.1], "range_without_RPBE": [1.5, 1.2, 1.0]}}, "from_the_gas": {"about": "Of an ideal gas that is trapped at every collision, and then either leaves or takes this step, on 15 sites a nm². It assumes a free way to where the path begins, which may be a ready hole in the layer, so the real chance may be orders of magnitude lower, as by the entrance's factor.", "collisions_per_site_and_s_at_10_Pa": [57000.0, 52000.0, 48000.0], "log10_chance_per_collision_if_the_way_in_is_free": {"rev-vdW-DF2": [-4.4, -3.9, -3.6], "r²SCAN+rVV10": [-2.3, -2.2, -2.1], "optB88-vdW": [-5.7, -5.0, -4.5], "RPBE": [-9.3, -7.9, -7.0], "range": [7.0, 5.7, 4.9], "range_without_RPBE": [3.4, 2.8, 2.4]}}}, "in_rev-vdW-DF2": {"apart": {"H2*": "it lies clear of the slab", "H*": "H to 3 Rh"}, "along_the_path": {"before": {"eV_against_the_top_on_the_structures_mesh": 0.0, "parting_H1–H2_Å": 0.91, "bonded": "H to 1 Rh (×2)"}, "top": {"eV_against_the_top_on_the_structures_mesh": 0.0, "parting_H1–H2_Å": 0.96, "bonded": "H to 1 Rh (×2)"}, "after": {"eV_against_the_top_on_the_structures_mesh": -0.21, "parting_H1–H2_Å": 1.91, "bonded": "H to 3 Rh; H to 1 Rh"}}, "at_the_top": {"bonds_to_the_slab_Å": {"H1–Rh(s)": [1.69], "H2–Rh(s)": [1.69]}, "own_bonds_Å": {"H1–H2": 0.96}, "bader_charge_e": -0.04, "bader_charges_e": {"H1": 0.01, "H2": -0.05}, "work_function_eV": {"the_layer_alone": 2.96, "with_it": 2.95}, "wavenumbers_cm-1": "137i 315 450 637 1687 2074", "to_the_nearest_spectators_Å": ["H2–N(l) 3.03", "H2–N(l) 3.11", "H2–N(l) 3.13"], "structure_Å": "H1 0.00 0.00 1.33; H2 0.52 0.78 1.55; Rh(s) 0.44 0.72 -0.13; N(l) 3.05 -0.84 1.15; N(l) 0.48 3.87 1.16; N(l) -2.17 2.32 1.11"}}, "notes": ["H2* is bound differently on the clean face (H to 1 Rh (×2)), so the two faces' values are of unlike states."], "doubts": ["Some of these results are doubtful; see the notes after them."], "notes_on_the_results": {"doubts": ["On PET-MAD 30 of 40 starts of H2* on the clean face broke up, so it may split as it lands. Its state is only the lowest that stayed whole."]}, "run_times": ["a search for a fragment's layers with the learned potential PET-MAD (104 atoms): 1,187 s on 16 vCPUs (AMD EPYC).", "anneals by molecular dynamics, and relaxations with a learned potential, and not DFT (80 atoms): 91 s on one shared H100.", "relaxations with a learned potential, and not DFT (80 atoms): 1 s on one shared H100.", "rev-vdW-DF2 relaxation of a slab in our DFT code, 5 runs (80 atoms): 41 to 46 s each on 16 vCPUs (AMD EPYC, Intel Xeon).", "rev-vdW-DF2 single point on a slab in our DFT code, with a search for lower electronic states, 3 runs (80 to 82 atoms): 20 to 433 s each on 16 vCPUs (AMD EPYC).", "a search for a fragment's poses with the learned potential PET-MAD (66 atoms): 152 s on 16 vCPUs (AMD EPYC).", "a search for a step's saddles with the learned potential PET-MAD, 2 runs (66 to 82 atoms): 456 to 531 s each on 16 vCPUs (AMD EPYC).", "a search for a fragment's poses among spectators with the learned potential PET-MAD (82 atoms): 428 s on 16 vCPUs (AMD EPYC).", "rev-vdW-DF2 search for a saddle and its ends in our DFT code, with the learned potential PET-MAD choosing the steps (82 atoms): 584 s on 16 vCPUs (AMD EPYC).", "r²SCAN+rVV10 single point on a slab in our DFT code, with a search for lower electronic states, 2 runs (80 to 82 atoms): 98 to 118 s each on 16 vCPUs (AMD EPYC).", "optB88-vdW single point on a slab in our DFT code, with a search for lower electronic states, 2 runs (80 to 82 atoms): 48 to 51 s each on 16 vCPUs (AMD EPYC).", "RPBE single point on a slab in our DFT code, with a search for lower electronic states, 2 runs (80 to 82 atoms): 30 to 41 s each on 16 vCPUs (AMD EPYC).", "rev-vdW-DF2 force constants of an adsorbate by finite differences in our DFT code (82 atoms): 167 s on 16 vCPUs (Intel Xeon)."]}